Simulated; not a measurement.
{"formula": "SrBiO2Cl", "space_group": "Cmcm", "property": "elastic stiffness", "method": {"name": "r²SCAN, from the stresses under strains of about 1% with the atoms relaxed, at 0 K", "program": "dft", "known_error": "In our tests of r²SCAN on semiconductors and insulators without moments, the bulk modulus was typically 6% from the measured one (167 crystals), and the shear modulus 4%, mostly too high (57)."}, "notes": ["The constants are the independent ones, in Voigt's notation, with x along a and y in the plane of a and b.", "The first three moduli are a polycrystal's, as Hill's means of Reuss's and Voigt's bounds, and they give the sound speeds and the Debye temperature. The hydrostatic bulk modulus is a single crystal's, in the limit of zero pressure. The minimum conductivity is Cahill's estimate of what vibrations alone would carry in the same solid fully disordered, at high temperature, and isn't the crystal's.", "An elastically stable crystal can still have unstable vibrations.", "The values leave out spin–orbit coupling.", "The remaining notes are on the crystal's structure and ground state.", "With spin–orbit coupling a gap in r²SCAN is usually too narrow, so it needn't be nearer the real one than the gap without."], "caution": "Some of these results are doubtful; see the notes after them.", "structure": {"cell": {"a": 5.734, "b": 12.461, "c": 5.612}, "sites": [["Sr", "4c", 0, 0.1096, 0.25], ["Bi", "4c", 0, 0.4182, 0.25], ["O", "8e", 0.267, 0, 0], ["Cl", "4c", 0, 0.7556, 0.25]], "relaxed_in": "r²SCAN", "starting_structure": "a calculated one from the Materials Project"}, "values": {"bulk_modulus_GPa": 45.7, "shear_modulus_GPa": 18.2, "young_modulus_GPa": 48.2, "poisson_ratio": 0.32, "elastically_stable": true, "elastic_constants_GPa": {"C11": 108, "C12": 21.5, "C13": 28.6, "C22": 53.6, "C23": 21.8, "C33": 141, "C44": 15.6, "C55": 23.3, "C66": 4.3}, "density_g_per_cm3": 6.03, "hydrostatic_bulk_modulus_GPa": 41.7, "bulk_modulus_bounds_GPa": [41.7, 49.6], "shear_modulus_bounds_GPa": [12.4, 24.0], "universal_anisotropy_index": 4.9, "bulk_over_shear_modulus": 2.51, "young_moduli_along_x_y_z_GPa": [96.4, 47.4, 129], "linear_compressibilities_along_x_y_z_per_TPa": [5.29, 15.0, 3.68], "longitudinal_sound_speed_km_per_s": 3.41, "transverse_sound_speed_km_per_s": 1.74, "mean_sound_speed_km_per_s": 1.95, "debye_temperature_K": 213, "minimum_lattice_thermal_conductivity_W_per_m_K": 0.52}, "ground_state": {"method": "r²SCAN", "program": "dft", "energy_above_hull_meV_per_atom": 0, "magnetic_order": "none"}, "notes_on_the_results": {"notes": ["The crystal is so anisotropic that its polycrystal's shear modulus, and what follows from that, is only a rough guide.", "The remaining notes are on the crystal's structure and ground state.", "Without spin–orbit coupling, a wide gap in r²SCAN of an oxide of Bi is typically within about 10% of the measured edge of absorption."]}, "run_times": {"this_property": ["r²SCAN relaxation in a fixed cell for the elastic constants, 6 runs (10 atoms, 96 k-points): from 10 s to 13 s (both of those: 5 steps) on 16 vCPUs (AMD EPYC), summing to 67 s.", "r²SCAN relaxation in a fixed cell for the elastic constants (10 atoms, 96 k-points, 4 steps): 20 s on 4 vCPUs (AMD EPYC).", "Together these used 19 vCPU-minutes."]}}